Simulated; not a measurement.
{"formula": "Cs3CuMn2Cl9", "space_group": "C2/m", "property": "effective masses", "method": {"name": "r²SCAN+U+rVV10 without spin–orbit coupling or phonons, as the bare bands' conductivity masses, averaged over each edge's carriers at 300 K", "program": "The DFT code and BoltzTraP2 26.3.1", "known_error": "We have no test on magnets, whose masses depend strongly on the functional and the U."}, "notes": ["A carrier's mass is the harmonic mean over directions.", "The distance to the next band is the least at one k-point, among the states within 0.1 eV of the edge.", "The moments are held in their order, which a real crystal may have lost at 300 K. Another order, even of nearly the same energy, can halve or double a heavy mass.", "These masses can depend strongly on the U, and with the same U two codes differed by a quarter in one of our tests. Real carriers in such a crystal may hop as small polarons, which are left out.", "The remaining notes are on the crystal's structure and ground state.", "r²SCAN binds monovalent Cu in halides too weakly against divalent Cu and the metal, by 0.3 to 0.5 eV for each Cu atom in our tests against measurement. So it makes the real CuCl, CuBr and CuI unstable, and halides with less Cu too stable.", "r²SCAN+U+rVV10 can choose the wrong magnetic order, or give one to a crystal that really has none."], "caution": "Some of these results are doubtful; see the notes after them.", "structure": {"cell": {"a": 12.5, "b": 7.022, "c": 8.732, "beta": 92.18}, "sites": [["Cs", "2a", 0, 0, 0], ["Cs", "4i", 0.3304, 0, 0.666], ["Cu", "2c", 0, 0, 0.5], ["Mn", "4i", 0.3364, 0, 0.1711], ["Cl", "2b", 0, 0.5, 0], ["Cl", "4e", 0.25, 0.25, 0], ["Cl", "4i", 0.1811, 0, 0.3293], ["Cl", "8j", 0.0747, 0.2384, 0.6611]], "relaxed_in": "r²SCAN+U+rVV10 (U = 1.7 eV on Mn)", "starting_structure": "a calculated one from the Alexandria database"}, "values": {"electron_mass_mₑ": 0.85, "electron_masses_by_direction_mₑ": {"normal to the ab plane": 0.54, "along b": 0.7, "along a": 4.2}, "electron_density_of_states_mass_mₑ": 0.91, "effective_density_of_conduction_states_at_300_K_per_cm3": 2.2e+19, "distance_to_the_next_conduction_band_of_its_spin_eV": 3.55, "hole_mass_mₑ": 1.7, "hole_masses_by_direction_mₑ": {"at 2° from [10−1]": 0.78, "at 18° from [101]": 3.2, "along b": 4.9}, "hole_density_of_states_mass_mₑ": 4.1, "effective_density_of_valence_states_at_300_K_per_cm3": 2.1e+20, "distance_to_the_next_valence_band_of_its_spin_eV": 0.21}, "ground_state": {"method": "r²SCAN+U+rVV10", "program": "dft", "energy_above_hull_meV_per_atom": 15, "magnetic_order": "antiferromagnetic"}, "notes_on_the_results": {"notes": ["The gap of these bands, 0.47 eV, is well under HSE06's, 1.55, but HSE06 can overstate the gaps of such compounds, so either may be the nearer.", "The real crystal may be a metal, without these band edges.", "The magnetic cell is twice as large as the crystal's primitive cell. That folds the bands, so the next band can be the same one, brought from another wavevector.", "The remaining notes are on the crystal's structure and ground state.", "The crystal's relaxation began in space group P-3m1 with 15 atoms in the primitive cell, and didn't keep that symmetry.", "Against the structure on which the magnetic orders were first compared, the lowest one's relaxation strains the crystal by up to 3.1% and shifts atoms by up to 0.21 Å.", "The crystal has moments on Cu, which has no U, and in our tests on such compounds the gap in r²SCAN+U+rVV10 was typically a third of HSE06's."]}, "run_times": {"this_property": ["r²SCAN+U+rVV10 single point with band energies, 8 runs (30 atoms, 144 k-points, spin-polarised): from 3.0 min (bands at 26 k-points) to 6.2 min (bands at 160 k-points) on 16 vCPUs, summing to 35 min.", "BoltzTraP2, band interpolation and Boltzmann transport (30 atoms, 8 bands, 491 irreducible k-points): 10 s on 4 vCPUs (AMD EPYC).", "Together these used 9.4 vCPU-hours."]}}